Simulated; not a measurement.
{"subject": "2H-WSe₂ with Sn on 4.17% of the W sites (6.7×10²⁰ cm⁻³)", "series": ["Dopants on 4.17% of the W sites of 2H-WSe₂ (6.7×10²⁰ cm⁻³)", "Sn on W in 2H-WSe₂"], "host": {"name": "2H-WSe₂", "space_group": "P6_3/mmc", "conventional_vectors_ang": {"a": [3.3, 0.0, 0.0], "b": [-1.65, 2.858, 0.0], "c": [0.0, 0.0, 13.151]}, "about": "Its lattice was relaxed beforehand in our DFT code, with r²SCAN+rVV10. It's the bulk layered crystal, and not a monolayer. Where the cell has several layers, only one holds a dopant.", "conduction_edge_at": "0.54 of the way from Γ to K", "valence_edge_at": "Γ"}, "cell": {"about": "One neutral dopant in a periodic cell with the undoped lattice, so the dopants form an ordered array, all of them substitutional, with no pairs, clusters or compensating defects. It doesn't show whether so much can be dissolved, or how much of it would be active in a real sample. In particular, one neutral dopant can't form a negative DX centre by taking another's electron.", "formula": "W23Se48Sn", "nearest_dopants_apart_ang": 11.4, "vectors_ang": [[-9.9, -5.716, 0.0], [-9.9, 5.716, 0.0], [0.0, 0.0, -13.151]]}, "structure": {"method": "r²SCAN+rVV10 in VASP 6.6.1 (our patched build), on a k-mesh of 3×3×3, through Γ, with our own optimiser. PBEsol first relaxed 6 starts with no symmetry in a cell of 72 atoms: the dopant on its site, with its neighbours moved out or in, with a bond broken in either of two ways, and shaken. r²SCAN+rVV10 then relaxed the lowest few there, each with the symmetry that it nearly had, and the best once more with no symmetry and a bond stretched. A form with less symmetry is taken only if it's lower by about 0.03 eV. In r²SCAN+rVV10, a dopant whose valence differs from the replaced atom's began with a moment, and unless one is given lost it, or was lower without it. A hybrid's own relaxation, which wasn't run, might trap a carrier that this leaves free.", "site": "W site, beside 6 Se", "point_group": "-6m2", "keeps_the_site's_symmetry": true, "dopant's_move_ang": 0.0, "bonds_ang": ["Se 2.660", "Se 2.660", "Se 2.660", "Se 2.660", "Se 2.660", "Se 2.660"], "moment_bohr_magnetons": 2.0, "the_replaced_atom's_bonds_ang": ["Se 2.533", "Se 2.533", "Se 2.533", "Se 2.533", "Se 2.533", "Se 2.533"], "atoms_near_the_dopant_ang": ["Sn 0.000 0.000 0.000", "Se -1.790 -1.034 1.674", "Se -1.790 -1.034 -1.674", "Se 0.000 2.067 1.674", "Se 0.000 2.067 -1.674", "Se 1.790 -1.034 1.674", "Se 1.790 -1.034 -1.674", "W -3.438 -0.033 0.000", "W 1.748 -2.961 0.000", "W -1.748 -2.961 0.000", "W 1.690 2.994 0.000", "W -1.690 2.994 0.000", "W 3.438 -0.033 0.000", "Se 0.000 -3.781 1.651", "Se 0.000 -3.781 -1.650", "Se 3.275 1.891 1.651", "Se 3.275 1.891 -1.650", "Se -3.275 1.891 1.651", "Se -3.275 1.891 -1.650"], "other_forms": [{"energy_over_it_eV": -0.02, "site": "W site, beside 6 Se", "point_group": "mm2", "keeps_the_site's_symmetry": false, "dopant's_move_ang": 0.06, "bonds_ang": ["Se 2.642", "Se 2.642", "Se 2.642", "Se 2.642", "Se 2.697", "Se 2.697"], "moment_bohr_magnetons": 1.99}], "notes": ["Another site or form lies close, and the other methods might prefer it."]}, "lattice_strain": {"method": "r²SCAN+rVV10 in VASP 6.6.1 (our patched build): the doped cell's stress, less the undoped cell's and corrected for the plane waves' cutoff and the forces left on its atoms, over the host's stiffness. This is the strain that would free the cell, to first order, averaged over the dopant's orientations. It includes the free carriers' own effect. The bands below are at the undoped lattice, and the gap's further change is the undoped host's under this strain, in r²SCAN+rVV10.", "known_error": "Against measured lattices, for 17 dopants in Si, Ge, diamond, GaAs, GaSb and two oxides, the median error in the strain over the dopants' density was 0.25 Å³, or 9%, with every sign right, which passed our check. In those oxides, Nb's in SrTiO₃ was 1% too large, and Sn's in In₂O₃ 37% too small. It has no layered host.", "mean_linear_strain_percent": 0.405, "by_axis_percent": {"across c": 0.747, "along c": -0.279}, "linear_strain_over_the_dopants'_density_ang3": 6.02, "gap's_further_change_eV": -0.02}, "bands": {"method": "Each method is a self-consistent run in VASP 6.6.1 (our patched build) on the structure above, with a Gaussian smearing of 0.08 eV and no spin–orbit coupling. Our own script unfolds its orbitals by projecting them on the host's Bloch states. A doped cell's band edge is where most of the weight of the host's edge state has gone, so the dopant's own states may lie in the gap beyond it. Where the dopant splits degenerate states, an edge or valley is the mean of those that fold onto one k-point of the cell. Changes are from the same cell with no dopant, and an edge's own shift is against the mean potential at the cores of the host's atoms beyond the dopant's neighbours. A share on an atom is that of the weight within all the atoms' spheres. Carriers count as free where over half of their orbital (or 35%, if that gives a whole number of them) lies on the host's few states nearest the edge, or nearly all on its nearest dozen, and the edge itself holds some. Two filled orbitals that share one such state evenly count as one. The plane waves reach 330 eV, with the PAW files Se_GW, Sn_d and W_sv. Levels are from the doped cell's valence edge, and their ranges are over the k-points that were run. The dopant's own are the states with over a quarter of their weight on it, within the energies that were looked at. For these levels, an edge that isn't well defined is taken as the undoped cell's, aligned by the potential at the cores, or, in a cell with no free carriers or partly filled band, as its lowest empty level, if that is higher.", "known_error": "Which of a dopant's carriers are bound, and its own levels, weren't checked against measurements, and one dopant in a cell can't be a mixture of charge states. Mo on 6.25% of In₂O₃'s In sites has no free electrons here in HSE06, though measured Mo-doped films have 2 to 5×10²⁰ cm⁻³. In our tests on F in ZnO and Al in Si, a cutoff of 620 eV with finer grids moved the meta-GGAs' change of gap, Fermi level and mass by at most 1%. For Al in 54 atoms of Si, a finer k-mesh moved HSE06's by 3%, 1% and under 1%. The array's shape matters. For 147 dopants in two shapes of cell, scaled to one concentration, r²SCAN's change of gap differed by a median of 0.012 eV (28% of it), and for one in ten by over 0.04 eV, or more than its own size.", "r²SCAN, a meta-GGA": {"k_mesh": "5×5×5, through Γ", "spin": "It was started with a moment, and the array's moments are all parallel. An edge's level is the two spins' mean.", "outcome": "It gives no free carriers to the host's bands. The Fermi level lies in a partly filled band of the dopant's own making.", "moment_bohr_magnetons": {"cell": 2.0, "in_the_dopant's_sphere": 0.01, "in_its_neighbours'": 0.06}, "undoped_gap_eV": 1.136, "gap_change_eV": 0.1, "conduction_edge": {"shift_eV": 0.023, "weight_kept_percent": 86, "on_the_dopant_percent": 2.2, "split_in_the_minority_spin_between": [{"shift_eV": -0.112, "weight_percent": 28}, {"shift_eV": 0.025, "weight_percent": 34}, {"shift_eV": 0.273, "weight_percent": 16}, {"shift_eV": 0.357, "weight_percent": 8}], "minority_spin_over_majority_eV": 0.069}, "valence_edge": {"shift_eV": -0.077, "weight_kept_percent": 52, "on_the_dopant_percent": 6.1, "split_in_the_minority_spin_between": [{"shift_eV": -0.261, "weight_percent": 35}, {"shift_eV": -0.014, "weight_percent": 52}], "minority_spin_over_majority_eV": 0.127}, "next_valleys": [{"band": "conduction", "at": "0.25 of the way from K to H", "from_the_edge_when_undoped_eV": 0.255, "change_eV": -0.036}, {"band": "valence", "at": "K", "from_the_edge_when_undoped_eV": 0.225, "change_eV": null}], "impurity_bands_in_the_gap": [{"spin": "minority", "mean_eV": 0.33, "range_eV": [0.02, 0.51], "filled_percent": 33, "on_the_dopant_percent": 3, "on_its_neighbours_percent": 8, "can_hold_electrons": 3}], "energies_looked_at_eV": [-1.2, 2.5]}, "TASK, a meta-GGA made for band gaps": {"k_mesh": "5×5×5, through Γ", "spin": "It was started with a moment, and the array's moments are all parallel. An edge's level is the two spins' mean.", "outcome": "It gives no free carriers to the host's bands. The Fermi level lies in a partly filled band of the dopant's own making.", "moment_bohr_magnetons": {"cell": 2.0, "in_the_dopant's_sphere": 0.01, "in_its_neighbours'": 0.0}, "undoped_gap_eV": 1.395, "conduction_edge": {"shift_eV": 0.007, "weight_kept_percent": 85, "on_the_dopant_percent": 1.9, "split_in_the_majority_spin_between": [{"shift_eV": -0.365, "weight_percent": 10}, {"shift_eV": -0.302, "weight_percent": 8}, {"shift_eV": -0.097, "weight_percent": 36}, {"shift_eV": 0.179, "weight_percent": 21}, {"shift_eV": 0.295, "weight_percent": 8}], "minority_spin_over_majority_eV": 0.101}, "valence_edge": {"note": "It isn't well defined, since the dopant spreads its weight over levels that lie well apart.", "split_in_the_minority_spin_between": [{"shift_eV": -0.218, "weight_percent": 54}, {"shift_eV": 0.071, "weight_percent": 33}]}, "next_valleys": [{"band": "conduction", "at": "0.25 of the way from K to H", "from_the_edge_when_undoped_eV": 0.096, "change_eV": -0.017}, {"band": "valence", "at": "K", "from_the_edge_when_undoped_eV": 0.222, "change_eV": null}], "impurity_bands_in_the_gap": [{"spin": "minority", "mean_eV": 0.38, "range_eV": [0.05, 0.6], "filled_percent": 33, "on_the_dopant_percent": 3, "on_its_neighbours_percent": 7, "can_hold_electrons": 3}, {"spin": "minority", "mean_eV": 1.39, "range_eV": [1.2, 1.51], "filled_percent": 0, "on_the_dopant_percent": 18, "on_its_neighbours_percent": 38, "can_hold_electrons": 1}], "energies_looked_at_eV": [-1.3, 2.6]}, "LAK, a meta-GGA made for gaps and bonding": {"k_mesh": "5×5×5, through Γ", "spin": "It was started with a moment, and the array's moments are all parallel. An edge's level is the two spins' mean.", "outcome": "It gives no free carriers to the host's bands. The Fermi level lies in a partly filled band of the dopant's own making.", "moment_bohr_magnetons": {"cell": 2.0, "in_the_dopant's_sphere": 0.01, "in_its_neighbours'": 0.03}, "undoped_gap_eV": 1.201, "conduction_edge": {"shift_eV": 0.019, "weight_kept_percent": 86, "on_the_dopant_percent": 2.6, "split_in_the_minority_spin_between": [{"shift_eV": -0.094, "weight_percent": 29}, {"shift_eV": 0.037, "weight_percent": 34}, {"shift_eV": 0.288, "weight_percent": 15}, {"shift_eV": 0.384, "weight_percent": 7}], "minority_spin_over_majority_eV": 0.097}, "valence_edge": {"note": "It isn't well defined, since the dopant spreads its weight over levels that lie well apart.", "split_in_the_minority_spin_between": [{"shift_eV": -0.221, "weight_percent": 56}, {"shift_eV": 0.137, "weight_percent": 31}]}, "next_valleys": [{"band": "conduction", "at": "0.25 of the way from K to H", "from_the_edge_when_undoped_eV": 0.262, "change_eV": -0.039}, {"band": "valence", "at": "K", "from_the_edge_when_undoped_eV": 0.222, "change_eV": null}], "impurity_bands_in_the_gap": [{"spin": "minority", "mean_eV": 0.37, "range_eV": [0.12, 0.57], "filled_percent": 33, "on_the_dopant_percent": 3, "on_its_neighbours_percent": 8, "can_hold_electrons": 3}], "energies_looked_at_eV": [-1.3, 2.5]}, "no_result": {"HSE06": "It wasn't run in this cell."}, "agreement": "The methods agree on the number of free carriers."}, "run_times": ["PBEsol relaxation of a doped cell in VASP, 6 runs (72 atoms): 481 to 1,052 s each on 8 vCPUs (AMD EPYC).", "r²SCAN+rVV10 relaxation of a doped cell in VASP, 4 runs (72 atoms): 635 to 8,960 s each on 32 vCPUs (AMD EPYC, Intel Xeon).", "r²SCAN+rVV10 stress of the doped cell in VASP (72 atoms): 2,650 s on 32 vCPUs (AMD EPYC).", "r²SCAN+rVV10 stress of the undoped cell in VASP (72 atoms): 1,386 s on 32 vCPUs (AMD EPYC).", "r²SCAN bands of the doped cell in VASP (72 atoms): 2,464 s on 32 vCPUs (AMD EPYC).", "r²SCAN bands of the undoped cell in VASP (72 atoms): 1,111 s on 32 vCPUs (Intel Xeon).", "TASK bands of the doped cell in VASP (72 atoms): 2,021 s on 32 vCPUs (AMD EPYC).", "TASK bands of the undoped cell in VASP (72 atoms): 969 s on 32 vCPUs (AMD EPYC).", "LAK bands of the doped cell in VASP (72 atoms): 2,439 s on 32 vCPUs (AMD EPYC).", "LAK bands of the undoped cell in VASP (72 atoms): 1,109 s on 32 vCPUs (AMD EPYC)."]}